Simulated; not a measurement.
{"formula": "Ca3Rh4Sn2", "space_group": "C2/m", "property": "Mössbauer parameters", "of": {"nucleus": "119Sn"}, "method": {"name": "r²SCAN", "program": "dft", "known_error": "In our tests its isomer shifts missed 27 measured ones by 0.12 mm/s on average, and its splittings were typically a quarter off, and too large for tin(II)."}, "notes": ["The parameters are for atoms at rest. Velocities are for the γ ray of 23.87 keV. The splitting has the sign of eQVzz, for the excited level's tabulated quadrupole moment Q of −132 mb (Stone, IAEA, INDC(NDS)-0833, 2021).", "The isomer shift is against CaSnO₃ or SnO₂, from the density at the nucleus by a straight line that is fitted to the measured shifts of 27 sites. How well it ranks similar crystals hasn't been tested.", "Spin–orbit coupling is left out, which can move the gradients at and beside Sn. In our tests it moved some heavy elements' by next to nothing, and Bi's in Bi₂Se₃ by over half."], "structure": {"cell": {"a": 10.529, "b": 4.345, "c": 8.705, "beta": 98.22}, "sites": [["Ca", "2a", 0, 0, 0], ["Ca", "4i", 0.3707, 0, 0.6196], ["Rh", "4i", 0.0795, 0, 0.6283], ["Rh", "4i", 0.2676, 0, 0.915], ["Sn", "4i", 0.3264, 0, 0.2262]], "relaxed_in": "r²SCAN", "starting_structure": "a calculated one from the Alexandria database"}, "values": {"sites": {"Sn": {"isomer_shift_mm_per_s": 1.69, "quadrupole_splitting_mm_per_s": -1.75, "Vzz_1e21_V_per_m2": 20.8, "asymmetry": 0.3, "Vzz_axis": "at 87° to its shortest bond (to Rh)"}}}, "ground_state": {"method": "r²SCAN", "program": "dft", "energy_above_hull_meV_per_atom": 86, "magnetic_order": "none"}, "notes_on_the_results": {"notes": ["By Löwdin's projections, Sn's valence shell holds 1.37 s and 2.87 p electrons, of which the p orbital along the axis of Vzz holds 0.93 electrons, and the two across it 0.97 each on average. These counts move charge from anions to cations, so they compare only between sites with like neighbours, and to about 0.03 electron. In our tests an imbalance of under 0.2 electron followed the gradient poorly. In a few test crystals an s electron was worth about +3.6 mm/s of shift, and a p electron −0.4."]}, "run_times": {"this_property": ["r²SCAN single point with electric field gradients, 2 runs (9 atoms): 19 s (1,080 k-points) and 33 s (2,240 k-points) on 16 vCPUs (AMD EPYC).", "r²SCAN single point (9 atoms, 480 k-points): 16 s on 16 vCPUs (AMD EPYC).", "Together these used 18 vCPU-minutes."]}}